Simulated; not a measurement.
{"property": "energy of a planar fault", "host": "Ni3Ga", "host_structure": "L1₂", "fault": "antiphase boundary on (1 1 1), with a shift of 1/2[1 -1 0]", "series": ["The antiphase boundary on (1 1 1), with a shift of 1/2[1 -1 0] in L1₂ crystals", "Planar faults in L1₂ Ni3Ga"], "definition": "The energy is the excess over the perfect crystal, for each unit of the fault's area. As it relaxed, its two sides moved 0.3 Å sideways from the ideal structure's.", "method": "r²SCAN, with plane waves and PAW, in a periodic cell of 48 atoms with no vacuum, and one fault in its 24 Å. The learned potential PET-MAD relaxed 4 shaken starts, and 4 in cells doubled in the plane. r²SCAN relaxed the ideal structure, the potential's lowest and a shake of the best, with the atoms and the cell's third vector free. No atom was added or removed. The plane waves faded out smoothly about a cutoff of 480 eV, with Gaussian smearing of 0.2 eV, and energies are taken to zero width. It was relaxed on 8×8×2 (generalised) k-points, and its energy is on 16×16×4 (generalised). r²SCAN gives the perfect crystal a moment of up to 0.33 μB an atom, though it isn't a magnet, so every run was without spin. PBEsol, RPBE and LDA repeated it as single points on r²SCAN's structures, at 360, 360 and 360 eV. The structures were scaled by 0.998 for PBEsol, 1.023 for RPBE and 0.987 for LDA, which brings the pure host to that functional's own volume. There is no spin–orbit coupling, and no vibration or temperature. Neighbours are listed out to 3.05 Å, or to 1.22 times the nearest one's distance if that is more.", "known_errors": "This method missed its check against measurements. On 15 faults in eight ordered metals the median error was 41% (57 mJ/m²), 13 were too high, seven of them twofold or more, and only 52 of 75 pairs were in the right order. Cells half as long again moved 14 faults' energies by 1.2 mJ/m² (0.5%) on average, and at most by 9 (2.5%). A search with about three times the starts changed none of 19 boundaries drawn at random. A metal's expansion is an estimate, corrected by the finer mesh's stress and a guessed stiffness, and can differ by 0.05 Å from its relaxed structure's.", "fault_energy_mJ_per_m2": {"r2SCAN": 97.5, "PBEsol": 81.4, "RPBE": 72.0, "LDA": 72.8}, "agreement": "The methods agree on the sign. They span 25.5, or 32% of their mean size.", "at_the_fault_r2SCAN": {"energy_for_each_cell_of_the_plane_meV": 131.7, "area_of_that_cell_ang2": 21.65, "on_the_coarser_mesh_mJ_per_m2": 97.6, "expansion_along_the_normal_ang": -0.01, "nearest_inequivalent_atoms": [{"element": "Ni", "height_ang": -3.03, "neighbours_ang": "1 Ga at 2.455, 2 Ni at 2.478, 2 Ni at 2.489, 1 Ga at 2.494, 2 Ga at 2.500, 2 Ni at 2.513, 2 Ni at 2.521", "bader_charge_e": -0.16}, {"element": "Ni", "height_ang": -3.02, "neighbours_ang": "1 Ga at 2.449, 1 Ni at 2.478, 2 Ni at 2.492, 1 Ga at 2.495, 2 Ni at 2.500, 2 Ga at 2.505, 1 Ni at 2.506, 2 Ni at 2.521", "bader_charge_e": -0.15}, {"element": "Ga", "height_ang": -3.02, "neighbours_ang": "4 Ni at 2.494, 2 Ni at 2.500, 3 Ni at 2.506, 2 Ni at 2.514, 1 Ni at 2.528", "bader_charge_e": 0.45}, {"element": "Ga", "height_ang": -1.05, "neighbours_ang": "2 Ni at 2.449, 1 Ni at 2.455, 2 Ni at 2.469, 2 Ni at 2.484, 2 Ni at 2.502, 2 Ni at 2.534, 1 Ga at 2.777", "bader_charge_e": 0.42}, {"element": "Ni", "height_ang": -0.97, "neighbours_ang": "2 Ni at 2.434, 2 Ni at 2.470, 2 Ni at 2.490, 2 Ga at 2.502, 1 Ga at 2.528, 2 Ni at 2.529, 1 Ni at 2.575", "bader_charge_e": -0.11}, {"element": "Ni", "height_ang": -0.96, "neighbours_ang": "1 Ni at 2.434, 1 Ga at 2.469, 1 Ni at 2.470, 1 Ga at 2.484, 1 Ni at 2.495, 1 Ni at 2.505, 1 Ni at 2.513, 1 Ga at 2.514, 1 Ni at 2.521, 1 Ni at 2.529, 1 Ga at 2.534, 1 Ni at 2.595", "bader_charge_e": -0.15}, {"element": "Ni", "height_ang": 1.06, "neighbours_ang": "2 Ni at 2.434, 2 Ni at 2.470, 2 Ni at 2.490, 2 Ga at 2.502, 1 Ga at 2.528, 2 Ni at 2.529, 1 Ni at 2.575", "bader_charge_e": -0.11}, {"element": "Ga", "height_ang": 1.13, "neighbours_ang": "2 Ni at 2.449, 1 Ni at 2.455, 2 Ni at 2.469, 2 Ni at 2.484, 2 Ni at 2.502, 2 Ni at 2.534, 1 Ga at 2.777", "bader_charge_e": 0.42}, {"element": "Ni", "height_ang": 3.1, "neighbours_ang": "1 Ga at 2.449, 1 Ni at 2.478, 2 Ni at 2.492, 1 Ga at 2.495, 2 Ni at 2.500, 2 Ga at 2.505, 1 Ni at 2.506, 2 Ni at 2.521", "bader_charge_e": -0.15}, {"element": "Ga", "height_ang": 3.11, "neighbours_ang": "4 Ni at 2.494, 2 Ni at 2.500, 3 Ni at 2.506, 2 Ni at 2.514, 1 Ni at 2.528", "bader_charge_e": 0.45}]}, "starts_on_the_coarser_mesh_r2SCAN": [{"start": "the ideal structure", "atoms": 48, "energy_mJ_per_m2": 97.6, "sideways_move_from_the_ideal_ang": 0.26, "ended": "as the one given"}, {"start": "the potential's lowest", "atoms": 48, "energy_mJ_per_m2": 97.6, "sideways_move_from_the_ideal_ang": 0.26}, {"start": "a shake of the best", "atoms": 48, "energy_mJ_per_m2": 97.6, "sideways_move_from_the_ideal_ang": 0.26}], "perfect_crystal_r2SCAN": {"space_group": "Pm-3m (221)", "unstrained_cell_to_which_the_indices_refer": {"a_ang": 3.535, "b_ang": 3.535, "c_ang": 3.535, "alpha": 90.0, "beta": 90.0, "gamma": 90.0}, "bulk_modulus_at_fixed_shape_and_sites_GPa": 206, "atoms": [{"element": "Ni", "neighbours_ang": "4 Ga at 2.500, 8 Ni at 2.500", "bader_charge_e": -0.15}, {"element": "Ga", "neighbours_ang": "12 Ni at 2.500", "bader_charge_e": 0.46}]}, "structure_r2SCAN": {"space_group": "C2/m (12)", "cell_ang": [[5.0, 0.0, 0.0], [2.5, 4.33, 0.0], [-1.478, 2.033, 24.487]], "atoms_ang": ["Ni 3.864 3.674 1.023", "Ni 5.114 1.509 1.023", "Ni 6.364 3.674 1.024", "Ga 2.614 1.509 1.023", "Ni 3.864 0.788 3.065", "Ni 2.615 2.952 3.065", "Ni 1.366 0.788 3.065", "Ga 5.115 2.953 3.063", "Ni 1.364 2.231 5.106", "Ni 5.114 4.395 5.106", "Ni 3.867 2.233 5.106", "Ga 2.613 4.395 5.102", "Ni 3.860 3.674 7.148", "Ni 5.112 1.506 7.148", "Ni 6.363 3.674 7.150", "Ga 2.616 1.510 7.133", "Ni 6.350 5.110 9.187", "Ni 2.601 2.945 9.187", "Ni 3.872 5.122 9.173", "Ga 5.095 2.942 9.185", "Ni 1.340 2.214 11.245", "Ni 5.088 4.384 11.245", "Ni 3.811 2.200 11.232", "Ga 2.621 4.400 11.157", "Ni -0.091 1.394 13.248", "Ni 3.662 3.554 13.248", "Ni 2.439 1.408 13.261", "Ga 1.129 3.538 13.336", "Ni 2.399 2.828 15.306", "Ni 6.149 4.993 15.306", "Ni 4.878 2.816 15.320", "Ga 3.654 4.996 15.308", "Ni 4.889 4.264 17.345", "Ni 1.137 2.102 17.345", "Ni 2.386 4.264 17.343", "Ga 3.634 2.098 17.360", "Ni 2.386 5.707 19.387", "Ni 3.635 3.543 19.387", "Ni 4.882 5.705 19.387", "Ga 1.136 3.543 19.391", "Ni 2.385 2.820 21.428", "Ni 1.135 4.985 21.428", "Ni -0.116 2.820 21.428", "Ga 3.635 4.985 21.430", "Ni 4.886 4.264 23.470", "Ni 1.136 2.099 23.470", "Ni 2.385 4.264 23.469", "Ga 3.635 2.099 23.470"]}, "run_times": ["r²SCAN relaxation of the perfect crystal, in the DFT code (4 atoms): 32 s on 8 vCPUs (AMD EPYC).", "a search of a boundary's structures on the learned potential PET-MAD (48 atoms): 45 s on 16 vCPUs (AMD EPYC).", "r²SCAN relaxation of a fault, with single points of it and of the perfect crystal, in the DFT code (48 atoms): 1,653 s on 16 vCPUs (Intel Xeon).", "PBEsol search for the perfect crystal's volume, in the DFT code (4 atoms): 5 s on 8 vCPUs (AMD EPYC).", "PBEsol single points on r²SCAN's structures, in the DFT code (48 atoms): 203 s on 16 vCPUs (AMD EPYC 9755).", "RPBE search for the perfect crystal's volume, in the DFT code (4 atoms): 9 s on 8 vCPUs (AMD EPYC).", "RPBE single points on r²SCAN's structures, in the DFT code (48 atoms): 226 s on 16 vCPUs (AMD EPYC 9755).", "LDA search for the perfect crystal's volume, in the DFT code (4 atoms): 6 s on 8 vCPUs (AMD EPYC).", "LDA single points on r²SCAN's structures, in the DFT code (48 atoms): 223 s on 16 vCPUs (AMD EPYC 9755)."]}